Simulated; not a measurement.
{"formula": "TlSe", "space_group": "I4/mcm", "property": "sound speeds, the Debye temperature, and rough estimates of the thermal conductivity", "method": {"name": "Christoffel's equation for sound, starting from the crystal as relaxed in vdW-DF2", "program": "VASP 6.6.1", "run_in": "vdW-DF2", "by_quantity": ["Debye temperature, longitudinal speed of sound, transverse speed of sound: vdW-DF2, from the elastic constants"], "in_general": "The elastic constants, from strained cells in the ground state's own method, give the speeds and the Debye temperature. Cahill's model gives the conductivity of a glass, and Slack's formula a rough one for the crystal, with no scattering calculated and the anharmonicity guessed from Poisson's ratio. In our test on 51 measured crystals, with r²SCAN's elastic constants, Slack's was typically off by a factor of 2.6, either way. The ground state's own program gives the stresses. Our own scripts fit the elastic constants to them, and apply the published formulas."}, "structure": {"cell": {"a": 8.508, "c": 7.445}, "sites": [["Tl", "4a", 0, 0, 0.25], ["Tl", "4b", 0, 0.5, 0.25], ["Se", "8h", 0.1779, 0.6779, 0]], "relaxed_in": "vdW-DF2", "starting_structure": "a measured one from the Crystallography Open Database"}, "values": {"longitudinal_sound_speed_of_a_polycrystal_in_km/s": 2.12, "shear_sound_speed_of_a_polycrystal_in_km/s": 1.09, "Debye_mean_of_the_sound_speeds_in_km/s": 1.2, "highest_sound_speed_in_any_direction_in_km/s": 2.67, "lowest_sound_speed_in_any_direction_in_km/s": 0.94, "acoustic_impedance_of_a_polycrystal_in_MRayl": 14.8, "Debye_temperature_from_the_elastic_constants_in_K": 111, "least_lattice_thermal_conductivity_at_300_K_by_Cahill's_model_in_W/(m_K)": 0.23, "lattice_thermal_conductivity_at_300_K_by_Slack's_formula_in_W/(m_K)": 0.4}, "notes_on_the_results": {"notes": ["Sound, from the elastic constants by VASP's vdW-DF2: in a polycrystal 2.12 km/s lengthwise and 1.09 in shear, from a bulk modulus of 20.4 GPa, a shear modulus of 8.3 GPa and a density of 6.99 g/cm³. Its acoustic impedance is 14.8 MRayl.", "The three waves' speeds in km/s are 2.08, 1.07 and 0.94 along a; 2.67, 0.94 and 0.94 along c. Over all directions they range from 0.94 to 2.67.", "Debye temperature: 111 K, from a mean speed of 1.20 km/s, which is over the single crystal's directions and weights the slowest waves most.", "Cahill's model gives 0.23 W/(m K) at 300 K for the conductivity that its lattice would have as a glass, which is roughly the least that it could have.", "Slack's formula gives 0.44 W/(m K) at 300 K, for 8 atoms in the primitive cell and a Grüneisen parameter of 1.90, which is only guessed from Poisson's ratio, 0.32. No scattering of phonons was calculated."]}, "run_times": {"this_calculation": ["The learned potential PET-OMat, finite-difference Hessian to precondition DFT's relaxation, 4 runs (8 atoms): 8 to 11 s each on 4 vCPUs (AMD EPYC), summing to 38 s.", "VASP, vdW-DF2 relaxation in a fixed cell for the elastic constants, 4 runs (8 atoms, 10×10×10 k-mesh): from 11 min (3 steps) to 27 min (5 steps) on 16 vCPUs, summing to 72 min.", "Together these used 19 vCPU-hours."]}}